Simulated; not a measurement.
{"material": "Fm-3m Al(100) on Pmmn CuTe(001)", "family": "joints between two conductors", "design": {"substrate": "CuTe", "film": "Al", "fit": 1}, "method": "One abrupt interface between two stoichiometric slabs in vacuum, at 0 K, with the film strained to the substrate. Indices are on the axes of each space group's standard setting. Each crystal was relaxed beforehand in r²SCAN+rVV10 in VASP. The learned potential PET-MAD ranked its faces and endings, and with D3 chose the arrangement, and but for magnetic metals and some other magnets set the film's thinning and inner displacements and each slab's far face, which DFT holds as they are. r²SCAN+rVV10 in our DFT code (PAW, 480 eV, dipole correction) relaxed up to 6 Å on each side of the interface, and the same atoms of each slab alone, for up to three pairs of endings. The values are those of the pair with the highest work of separation less the cost of its two cuts, which is the potential's less what the bare slabs gain in DFT.", "check_against_measurements": {"summary": "The works were compared with published values for 30 pairs. The 6 pairs of solid elements, whose values rest on estimated surface energies, were 0.27 J/m² off (root mean square), but the 24 of a metal on a carbide, nitride or boride, mostly measured as liquid drops and then raised by 28% (the median by which the solid metals' calculated surface energies exceed their liquids' measured surface tensions), were 1.3 J/m² too high on average, and their differences hardly beat predicting none (1.15 against 1.26 J/m²). The work functions of 41 faces, nearly all of elements, were 0.31 eV off, and 0.11 eV too low on average. Works between other compounds, and the distance, are unchecked. About a fifth of the library was added after this comparison: most of its magnets, ordered alloys and semimetals, every crystal of over 24 atoms, and those with Pr, Nd or a noble gas.", "properties": {"work of separation": {"bar": "missed, with an error in a change of 1.18 J/m², against a bar of 0.45 and 1.44 for predicting no change", "least_change_taken_as_resolved": "1.45 J/m²"}, "contact potential": {"bar": "missed, with an error in a change of 0.41 eV, against a bar of 0.30 and 0.82 for predicting no change", "least_change_taken_as_resolved": "0.45 eV"}}}, "warnings": ["Nothing tests how far the two crystals would react in time, or whether this interface could be grown. Other faces, endings or oxygen contents can give very different values."], "substrate": {"formula": "CuTe", "space_group": "Pmmn", "lattice_lengths_A": [3.195, 3.984, 7.101], "face": "(001)", "cells_in_the_ending": 1, "outer_planes_before_relaxing": "Te, Cu at 1.7 Å, Cu at 2.2 Å", "on_the_relaxed_bare_face": "each element's outermost atom lies at a depth of 0.0 Å for Te and 1.7 Å for Cu", "bare_work_function_eV": 4.7}, "film": {"formula": "Al", "space_group": "Fm-3m", "lattice_lengths_A": [3.978, 3.978, 3.978], "face": "(100)", "cells_in_the_ending": 1, "outer_planes_before_relaxing": "Al, Al at 2.0 Å", "note": "The lattice lengths are the unstrained crystal's, and the bare levels the strained film's.", "bare_work_function_eV": 4.29}, "fit": "8 cells of Al(100) on 5 of CuTe(001), with [001] along [010], in 63.6 Å² and 88 atoms; the film is strained by +0.4% and +0.2% in the plane and −0.2% along its normal", "values": {"work_of_separation_J_per_m2": 0.36, "shortest_distance_across_A": 2.89, "contact_potential_eV": -0.4}, "standard_errors": {}, "definitions": {"work_of_separation_J_per_m2": "The energy to part the interface into two relaxed slabs, with the film still strained.", "shortest_distance_across_A": "The shortest distance between an atom of the substrate and one of the film.", "contact_potential_eV": "The film's work function less the substrate's, on the bare faces that join."}, "search": ["the learned potential PET-MAD, with D3's dispersion, relaxed 32 placings, and has a work of separation of 0.70 J/m² for this one", "CuTe ends, before relaxing and in one cell of its face, in Te, Cu at 1.7 Å, Cu at 2.2 Å"], "other_endings": [], "bonding": "shortest distance across 2.89 Å (Al–Te, the film's atom first); contacts within 1.17 times their covalent radii and 0.7 Å of both atoms' shortest: Al–Te 7.9 per nm² at 2.89–2.98 Å", "structure": {"cell_A": [[0.0, 3.984, 0.0], [-15.974, 0.0, 0.0], [0.0, 0.0, 38.4]], "symbols": "Te Cu Cu Te Te Cu Cu Te Te Cu Cu Te Te Cu Cu Te Te Cu Cu Te Te Cu Cu Te Te Cu Cu Te Te Cu Cu Te Te Cu Cu Te Te Cu Cu Te Al Al Al Al Al Al Al Al Al Al Al Al Al Al Al Al Al Al Al Al Al Al Al Al Al Al Al Al Al Al Al Al Al Al Al Al Al Al Al Al Al Al Al Al Al Al Al Al", "substrate_atoms": 40, "positions_from_the_learned_potential_A": [[-11.18, 3.97, 7.53], [-11.18, 1.98, 9.19], [-12.77, 3.98, 9.71], [-12.78, 1.98, 11.36], [-11.18, 0.01, 14.41], [-11.17, 1.99, 16.02], [-12.79, 3.96, 16.53], [-12.78, 1.98, 18.23], [-7.99, 3.97, 7.53], [-7.99, 1.98, 9.19], [-9.58, 3.98, 9.71], [-9.59, 1.98, 11.36], [-7.99, 0.01, 14.4], [-7.98, 1.99, 16.01], [-9.56, 3.96, 16.54], [-9.6, 1.98, 18.24], [-4.79, 3.97, 7.53], [-4.79, 1.98, 9.19], [-6.38, 3.98, 9.71], [-6.39, 1.98, 11.36], [-4.8, 3.98, 14.43], [-4.84, 2.0, 16.05], [-6.41, 0.01, 16.56], [-6.41, 2.0, 18.28], [-1.6, 3.97, 7.53], [-1.6, 1.98, 9.19], [-3.19, 3.98, 9.71], [-3.2, 1.98, 11.36], [-1.6, 3.98, 14.42], [-1.57, 1.99, 16.05], [-3.2, 0.03, 16.53], [-3.2, 2.01, 18.23], [-14.38, 3.97, 7.53], [-14.38, 1.98, 9.19], [-15.97, 3.98, 9.71], [-0.0, 1.98, 11.36], [-14.38, 0.0, 14.4], [-14.4, 1.99, 16.02], [-15.96, 0.01, 16.57], [-15.97, 2.0, 18.28], [-5.17, 0.98, 30.87], [-5.17, 2.97, 28.85], [-5.17, 0.98, 26.84], [-5.17, 2.97, 24.83], [-5.17, 0.99, 22.83], [-5.16, 3.0, 20.86], [-9.16, 0.98, 30.87], [-9.16, 2.97, 28.85], [-9.16, 0.98, 26.84], [-9.16, 2.98, 24.83], [-9.17, 1.0, 22.84], [-9.16, 3.02, 20.86], [-7.16, 2.97, 30.87], [-7.16, 0.98, 28.85], [-7.16, 2.97, 26.84], [-7.16, 0.98, 24.83], [-7.16, 2.95, 22.84], [-7.18, 0.93, 20.88], [-13.15, 0.98, 30.87], [-13.15, 2.97, 28.85], [-13.15, 0.98, 26.84], [-13.15, 2.98, 24.83], [-13.15, 1.0, 22.84], [-13.16, 3.02, 20.86], [-11.16, 2.97, 30.87], [-11.16, 0.98, 28.85], [-11.16, 2.97, 26.84], [-11.16, 0.98, 24.83], [-11.16, 2.96, 22.83], [-11.16, 0.95, 20.86], [-1.17, 0.98, 30.87], [-1.17, 2.97, 28.85], [-1.17, 0.98, 26.84], [-1.17, 2.97, 24.83], [-1.17, 0.99, 22.83], [-1.19, 3.01, 20.87], [-15.15, 2.97, 30.87], [-15.15, 0.98, 28.85], [-15.15, 2.97, 26.84], [-15.15, 0.98, 24.83], [-15.16, 2.95, 22.83], [-15.14, 0.93, 20.88], [-3.17, 2.97, 30.87], [-3.17, 0.98, 28.85], [-3.17, 2.97, 26.84], [-3.17, 0.98, 24.83], [-3.17, 2.95, 22.84], [-3.18, 0.92, 20.85]], "relaxed_positions_A": [[-11.18, 3.97, 7.53], [-11.18, 1.98, 9.19], [-12.77, 3.98, 9.71], [-12.78, 1.98, 11.36], [-11.19, 0.01, 14.42], [-11.18, 2.0, 16.02], [-12.81, 3.96, 16.54], [-12.77, 1.97, 18.23], [-7.99, 3.97, 7.53], [-7.99, 1.98, 9.19], [-9.58, 3.98, 9.71], [-9.59, 1.98, 11.36], [-7.99, 0.0, 14.41], [-7.98, 1.99, 16.03], [-9.56, 3.96, 16.55], [-9.61, 1.97, 18.24], [-4.79, 3.97, 7.53], [-4.79, 1.98, 9.19], [-6.38, 3.98, 9.71], [-6.39, 1.98, 11.36], [-4.8, 3.97, 14.43], [-4.84, 1.99, 16.04], [-6.43, 0.01, 16.57], [-6.39, 2.0, 18.28], [-1.6, 3.97, 7.53], [-1.6, 1.98, 9.19], [-3.19, 3.98, 9.71], [-3.2, 1.98, 11.36], [-1.61, 3.97, 14.43], [-1.56, 1.99, 16.04], [-3.2, 0.03, 16.54], [-3.2, 2.01, 18.22], [-14.38, 3.97, 7.53], [-14.38, 1.98, 9.19], [-15.97, 3.98, 9.71], [-0.0, 1.98, 11.36], [-14.38, 0.0, 14.41], [-14.4, 1.99, 16.03], [-15.96, 0.01, 16.57], [-15.98, 2.0, 18.28], [-5.17, 0.98, 31.03], [-5.17, 2.97, 29.0], [-5.17, 0.98, 26.99], [-5.17, 2.98, 24.94], [-5.17, 1.0, 22.92], [-5.17, 3.01, 20.94], [-9.16, 0.98, 31.03], [-9.16, 2.97, 29.0], [-9.16, 0.98, 26.99], [-9.17, 2.97, 24.95], [-9.17, 0.98, 22.94], [-9.16, 2.99, 20.93], [-7.16, 2.97, 31.03], [-7.17, 0.98, 29.0], [-7.17, 2.97, 26.99], [-7.16, 0.98, 24.95], [-7.16, 2.97, 22.93], [-7.18, 0.95, 20.94], [-13.16, 0.98, 31.03], [-13.16, 2.97, 29.0], [-13.16, 0.98, 26.99], [-13.15, 2.97, 24.95], [-13.15, 0.98, 22.94], [-13.16, 2.99, 20.92], [-11.16, 2.97, 31.03], [-11.16, 0.98, 29.0], [-11.16, 2.97, 26.99], [-11.16, 0.98, 24.94], [-11.16, 2.96, 22.92], [-11.16, 0.94, 20.94], [-1.17, 0.98, 31.03], [-1.18, 2.97, 29.0], [-1.18, 0.98, 26.99], [-1.17, 2.98, 24.94], [-1.17, 0.99, 22.92], [-1.18, 3.01, 20.94], [-15.15, 2.97, 31.03], [-15.15, 0.98, 29.0], [-15.15, 2.97, 26.99], [-15.16, 0.98, 24.95], [-15.16, 2.97, 22.93], [-15.14, 0.95, 20.93], [-3.17, 2.97, 31.03], [-3.17, 0.98, 29.0], [-3.17, 2.97, 26.99], [-3.17, 0.98, 24.95], [-3.17, 2.98, 22.93], [-3.17, 0.96, 20.91]], "largest_force_eV_per_A": 0.02}, "run_times": ["structure search with the learned potential PET-MAD and D3 (88 atoms): 123 s on 16 vCPUs (AMD EPYC).", "r²SCAN+rVV10 relaxation of a slab in our DFT code, 3 runs (40 to 88 atoms): 16 to 179 s each on 16 vCPUs (AMD EPYC, Intel Xeon).", "r²SCAN+rVV10 single point of a slab in our DFT code, 3 runs (40 to 88 atoms): 19 to 114 s each on 16 vCPUs (AMD EPYC)."]}